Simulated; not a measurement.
{"formula": "AuIn2Te4", "space_group": "P3m1", "property": "electric field gradients and quadrupole couplings", "method": {"name": "r²SCAN+rVV10", "program": "dft", "known_error": "These runs use's own PAW data, which differ from the ground state's."}, "notes": ["The gradients are for atoms at rest. Vzz is the tensor's principal value of largest size. A coupling is the size of eQVzz/h, for the isotope's tabulated quadrupole moment Q (Stone, IAEA, INDC(NDS)-0833, 2021). A site's number counts its element's sites in the structure's order.", "Spin–orbit coupling is left out, which can move the gradients at and beside Au, In and Te. In our tests it moved some heavy elements' by next to nothing, and Bi's in Bi₂Se₃ by over half."], "caution": "Some of these results are doubtful; see the notes after them.", "values": {"sites": {"Au": {"Vzz_1e21_V_per_m2": -0.6, "asymmetry": 0.0, "Vzz_axis": "along c (towards a neighbouring Te)", "isotope": "197Au", "quadrupole_coupling_size_MHz": 7.98, "highest_NQR_line_MHz": 3.99}, "In1": {"Vzz_1e21_V_per_m2": -4.21, "asymmetry": 0.0, "isotope": "115In", "quadrupole_coupling_size_MHz": 78.5, "highest_NQR_line_MHz": 13.1}, "In2": {"Vzz_1e21_V_per_m2": 2.66, "asymmetry": 0.0, "isotope": "115In", "quadrupole_coupling_size_MHz": 49.7, "highest_NQR_line_MHz": 8.28}, "Te1": {"Vzz_1e21_V_per_m2": -10.3, "asymmetry": 0.0}, "Te2": {"Vzz_1e21_V_per_m2": 4.65, "asymmetry": 0.0}, "Te3": {"Vzz_1e21_V_per_m2": -39.3, "asymmetry": 0.0}, "Te4": {"Vzz_1e21_V_per_m2": 33.4, "asymmetry": 0.0}}}, "structure": {"cell": {"a": 4.306, "c": 14.315}, "sites": [["Au", "1a", 0, 0, 0], ["In", "1b", "1/3", "2/3", 0.3859], ["In", "1c", "2/3", "1/3", 0.7001], ["Te", "1a", 0, 0, 0.2918], ["Te", "1a", 0, 0, 0.8079], ["Te", "1b", "1/3", "2/3", 0.069], ["Te", "1b", "1/3", "2/3", 0.5787]], "relaxed_in": "r²SCAN+rVV10", "starting_structure": "a calculated one from the Alexandria database"}, "ground_state": {"method": "r²SCAN+rVV10", "program": "dft", "energy_above_hull_meV_per_atom": 105, "magnetic_order": "none"}, "notes_on_the_results": {"notes": ["At Au, a coarser mesh of k-points changes the gradient by 7%.", "By Löwdin's projections in the DFT code, Au's d orbitals hold 9.65 electrons, and dxy + dx²−y² − (dxz + dyz)/2 − dz² is −0.06, with z along the axis of Vzz. These counts move charge from anions to cations, so they compare only between sites with like neighbours, and to about 0.03 electron. A positive imbalance makes Vzz more positive, but uneven p orbitals, which aren't counted, often outweigh it.", "The gradient at Au is less sure than the known error says. Those of linear gold(I) were 11 to 38% too small, and those of square-planar gold(III) up to 1.9 mm/s off, most of all where the measured one is near zero.", "At In1, In2, Te1, Te2, Te3 and Te4, a coarser mesh of k-points may change the gradient by up to a quarter, or by 0.04 × 10²¹ V/m² where it is small."]}, "run_times": {"this_property": ["r²SCAN+rVV10 single point with electric field gradients (7 atoms, 2,166 k-points): 1.7 min on 4 vCPUs (Intel Xeon).", "r²SCAN+rVV10 single point with electric field gradients on a coarser k-mesh as a check (7 atoms, 972 k-points): 54 s on 4 vCPUs (Intel Xeon).", "r²SCAN+rVV10 single point (7 atoms, 576 k-points): 53 s on 4 vCPUs (Intel Xeon).", "Together these used 14 vCPU-minutes."]}}